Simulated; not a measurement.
{"material": "amorphous SiO₂/largely crystalline HfO₂ with an oxide layer of 50% Ga and 50% Sc", "family": "dipole layers between amorphous silica and largely crystalline hafnia", "design": {"dopant": "Ga", "codopant": "Sc", "share": 50}, "added_cations_1e14_per_cm2": {"Ga": 3.63, "Sc": 3.63}, "method": "Learned potentials made this structure. NEP89 quenched the two films, and PET-MAD relaxed them, and then, with every mass set to 25 u, melted the middle of the stack at 5000 K, held it at 3200 K for 4.5 ps, cooled it to 1400 K in 9 ps and then to 100 K, and relaxed it. r²SCAN at 500 eV (PAW, Γ point, dipole correction) then relaxed it for up to 12 steps, towards 0.12 eV/Å. Atoms tagged 0 stayed where the potentials put them, and those tagged 2 moved as one body. The undoped stacks' and crystalline oxides' values were calculated beforehand in the DFT code, with the same PAW files. A threshold shift is the vacuum step of a blank, which is the same stack with a layer of HfO₂, less this stack's.", "check_against_measurements": "This method missed its check: for six elements, differences between mean shifts were 0.32 V off, where 0.25 was allowed and predicting no change gives 0.44. That supports a large change's direction, and not its size. The other quantities are unchecked. No measured shift was compared for Ga. Measured with Sc alone, in other stacks: −0.05 V for a whole film of its oxide, with fixed charge taken out (Adachi et al., ECS Transactions 11(4), 157, 2007).", "limits": "There is no silicon channel, gate metal or fixed charge, and the layer was put at the interface by hand. The potentials have no explicit long-range electrostatics. PET-MAD's energies favour large dipoles more than r²SCAN's do, so it probably exaggerates differences between layers. The slab's free faces can set its gap. The melt's height is fixed by an assumed volume for each oxide, which the added thickness mostly repeats.", "note": "This is one small glass. Its step scatters from glass to glass by 0.6 to 1.2 V, depending on the layer, so only the mean of many is a prediction. A state's shares are as the DFT code divides it among the atoms, and another division would give other shares.", "zero_of_the_shifts": "The blank only adds HfO₂ to HfO₂, which should shift nothing, yet its vacuum step lies 0.26 ± 0.05 V from that of the stack with no layer, for an unknown cause. So the zero of these shifts is unsure by about that much, and those from the blank were mostly more negative than the measured ones. This layer's mean shift is negative from the blank and positive from the stack with no layer, so the calculation doesn't show which way it moves a threshold.", "threshold_shift_of_all_cells_V": {"mean": -0.052, "standard_error": 0.061, "cells": 126, "mean_from_the_stack_with_no_layer": 0.207}, "r2SCAN": {"vacuum_step_hafnia_less_silica_eV": -1.002, "slab_gap_eV": 4.104, "highest_filled_state_shares": {"O": 0.95, "Si": 0.01, "Hf": 0.02, "Ga": 0.01, "Sc": 0.0}, "lowest_empty_state_shares": {"O": 0.58, "Si": 0.37, "Hf": 0.0, "Ga": 0.02, "Sc": 0.03}, "threshold_shift_V": -0.169, "largest_force_left_eV_per_angstrom": 0.072, "dopants": {"Ga": {"effective_coordination_number": 3.86, "oxygen_bond_angstrom": 1.865, "share_of_its_oxygens_on_Si": 0.47, "share_of_its_oxygens_on_Hf": 0.47}, "Sc": {"effective_coordination_number": 4.53, "oxygen_bond_angstrom": 2.059, "share_of_its_oxygens_on_Si": 0.62, "share_of_its_oxygens_on_Hf": 0.38}}, "Si_O_Si_bridges": 40, "oxygens_on_one_Si": 15, "O_O_bonds": 0}, "structure_from_the_learned_potentials": {"cell_angstrom": [10.5, 10.5, 29.0], "elements": "O O O O O Si Si O O O O O O O Si O O Si O O O Si Si Si Si O O Si O O O Si O Si O O O O O O O Si O O O Si O Si O O Si Si O O Si O Si O O Si Si O O O Si O Si O O Si O Si Hf Hf Hf Hf Hf O O O O Hf O O Hf O Hf Hf Hf O O O O Hf O Hf O O O O O O O O O O O O O O O Hf Hf O Hf O Hf O O O Hf O Hf O O O O Hf O Hf O Hf Hf Hf O O O O O O O O O Hf O O O O O O O Ga Ga Sc Ga O Ga Sc O O O Sc Sc O", "tags": "11101111001111100001111010001011000001101101100001000001001011000110000121212121212221212211122211122221221121121221221211112211111121221221221111111111111111111111", "positions_angstrom": [[3.112, 0.89, 8.419], [4.854, 5.103, 14.28], [2.165, 4.69, 10.261], [6.349, 4.383, 5.964], [6.962, 8.741, 9.718], [6.113, 6.065, 13.647], [1.61, 4.209, 11.749], [5.7, 7.361, 14.496], [3.03, 7.819, 6.316], [0.044, 4.913, 8.695], [2.122, 10.478, 10.589], [8.322, 7.068, 15.897], [5.16, 2.213, 12.756], [7.878, 4.796, 11.106], [4.772, 0.62, 13.07], [4.617, 9.996, 6.485], [5.6, 1.878, 5.97], [1.66, 4.864, 8.751], [2.139, 3.711, 7.719], [7.444, 5.142, 13.776], [9.399, 1.631, 14.676], [9.281, 7.503, 14.582], [2.596, 9.941, 9.111], [7.954, 4.515, 6.229], [6.4, 5.58, 10.807], [3.749, 8.804, 8.665], [10.024, 2.492, 7.65], [2.183, 3.877, 6.098], [6.864, 2.369, 10.811], [4.959, 3.397, 8.044], [0.424, 0.749, 12.556], [8.214, 3.175, 11.09], [3.728, 3.622, 5.668], [8.817, 10.15, 6.365], [9.662, 0.844, 5.633], [1.021, 2.878, 5.502], [1.15, 9.013, 8.663], [6.136, 6.591, 12.054], [6.407, 6.257, 9.364], [2.187, 6.271, 8.156], [1.877, 2.574, 11.628], [5.375, 2.826, 11.285], [5.723, 0.973, 8.443], [9.552, 9.456, 10.537], [3.135, 0.562, 12.903], [6.803, 7.678, 8.515], [1.872, 5.429, 5.689], [10.202, 9.527, 9.147], [5.679, 7.827, 7.346], [3.693, 2.819, 16.335], [5.149, 3.364, 6.416], [10.038, 2.383, 6.022], [9.385, 9.998, 7.866], [8.171, 4.303, 7.844], [5.798, 0.552, 6.861], [4.278, 2.149, 10.323], [9.48, 3.697, 8.592], [8.848, 3.365, 5.482], [5.295, 4.417, 11.069], [4.233, 8.568, 7.151], [9.505, 1.312, 13.119], [9.249, 2.861, 9.931], [7.244, 10.468, 6.481], [8.555, 5.945, 5.712], [9.135, 7.288, 6.431], [2.46, 4.77, 12.98], [4.421, 1.908, 8.752], [8.223, 7.359, 7.79], [0.26, 7.228, 6.609], [1.817, 6.752, 6.644], [8.934, 8.699, 5.63], [1.909, 0.992, 11.903], [1.058, 1.298, 23.081], [5.359, 4.867, 19.353], [3.653, 3.048, 21.997], [0.049, 8.294, 19.354], [8.901, 6.548, 21.973], [6.501, 6.577, 19.509], [2.536, 4.796, 21.701], [3.86, 8.228, 17.971], [7.782, 4.799, 21.689], [2.659, 9.99, 18.233], [5.024, 3.052, 23.47], [7.466, 10.042, 23.506], [6.318, 1.296, 23.093], [9.162, 10.123, 19.836], [3.654, 6.55, 21.994], [7.848, 3.074, 17.928], [8.899, 10.048, 21.972], [2.21, 3.045, 23.518], [9.226, 1.337, 17.835], [1.62, 4.45, 18.325], [3.909, 10.049, 19.908], [6.318, 4.798, 23.09], [10.268, 3.047, 23.448], [1.062, 4.795, 23.083], [4.307, 0.686, 17.757], [1.42, 8.3, 17.639], [2.458, 6.398, 16.011], [5.063, 1.304, 21.511], [5.064, 8.298, 21.51], [7.467, 6.548, 23.504], [2.209, 6.548, 23.51], [6.57, 3.203, 19.534], [7.782, 8.297, 21.686], [10.31, 1.301, 21.492], [9.514, 3.058, 19.787], [9.148, 4.836, 17.844], [10.311, 8.302, 21.493], [6.629, 4.919, 17.569], [9.127, 8.365, 17.992], [6.32, 8.295, 23.088], [7.961, 6.61, 17.978], [7.466, 3.049, 23.506], [1.062, 8.299, 23.081], [3.927, 6.469, 19.847], [3.651, 10.051, 21.993], [5.022, 10.051, 23.465], [10.465, 8.508, 15.046], [2.208, 10.048, 23.514], [1.854, 8.361, 15.46], [9.153, 6.544, 19.795], [5.347, 1.255, 19.405], [6.447, 9.943, 19.605], [10.269, 6.549, 23.448], [5.022, 6.549, 23.47], [1.154, 9.973, 19.599], [5.308, 8.263, 19.355], [2.603, 10.19, 16.071], [2.669, 6.454, 18.08], [3.962, 2.988, 19.646], [10.449, 4.902, 19.371], [8.9, 3.048, 21.973], [10.492, 1.22, 19.354], [2.535, 1.3, 21.698], [10.311, 4.796, 21.495], [6.919, 2.901, 16.035], [2.538, 8.301, 21.7], [5.061, 4.802, 21.51], [1.173, 6.598, 19.498], [10.266, 10.054, 23.447], [7.782, 1.297, 21.695], [7.631, 10.229, 16.052], [7.884, 10.09, 18.11], [5.17, 0.576, 14.686], [4.131, 4.95, 17.719], [10.014, 6.217, 13.969], [8.208, 0.414, 12.76], [2.75, 7.741, 13.851], [5.676, 10.071, 12.277], [8.904, 2.838, 12.524], [3.085, 5.984, 14.16], [9.167, 4.985, 12.986], [7.468, 9.306, 11.702], [3.921, 1.011, 15.976], [8.162, 8.271, 13.652], [2.837, 3.079, 18.065], [5.292, 4.167, 16.096], [6.783, 1.317, 18.038], [1.754, 1.552, 18.341], [6.606, 8.282, 17.597], [6.895, 8.458, 15.482], [7.473, 1.286, 14.935], [0.056, 4.617, 11.829]]}, "structure_after_r2SCAN": {"cell_angstrom": [10.5, 10.5, 29.0], "elements": "O O O O O Si Si O O O O O O O Si O O Si O O O Si Si Si Si O O Si O O O Si O Si O O O O O O O Si O O O Si O Si O O Si Si O O Si O Si O O Si Si O O O Si O Si O O Si O Si Hf Hf Hf Hf Hf O O O O Hf O O Hf O Hf Hf Hf O O O O Hf O Hf O O O O O O O O O O O O O O O Hf Hf O Hf O Hf O O O Hf O Hf O O O O Hf O Hf O Hf Hf Hf O O O O O O O O O Hf O O O O O O O Ga Ga Sc Ga O Ga Sc O O O Sc Sc O", "tags": "11101111001111100001111010001011000001101101100001000001001011000110000121212121212221212211122211122221221121121221221211112211111121221221221111111111111111111111", "positions_angstrom": [[3.104, 0.892, 8.401], [4.968, 5.109, 14.044], [2.218, 4.682, 10.231], [6.349, 4.383, 5.964], [6.992, 8.745, 9.686], [6.211, 6.103, 13.507], [1.665, 4.159, 11.695], [5.796, 7.366, 14.392], [3.03, 7.819, 6.316], [0.044, 4.913, 8.695], [2.176, 10.439, 10.578], [8.542, 7.084, 15.635], [5.197, 2.23, 12.711], [7.908, 4.802, 11.001], [4.876, 0.603, 12.92], [4.617, 9.996, 6.485], [5.6, 1.878, 5.97], [1.66, 4.864, 8.751], [2.139, 3.711, 7.719], [7.531, 5.165, 13.676], [9.537, 1.682, 14.594], [9.447, 7.58, 14.32], [2.604, 9.932, 9.094], [7.954, 4.515, 6.229], [6.437, 5.585, 10.729], [3.749, 8.804, 8.665], [10.024, 2.492, 7.65], [2.183, 3.877, 6.098], [6.864, 2.388, 10.759], [4.959, 3.397, 8.044], [0.492, 0.749, 12.485], [8.217, 3.18, 11.049], [3.728, 3.622, 5.668], [8.817, 10.15, 6.365], [9.662, 0.844, 5.633], [1.021, 2.878, 5.502], [1.15, 9.013, 8.663], [6.236, 6.641, 11.938], [6.393, 6.245, 9.287], [2.187, 6.271, 8.156], [1.956, 2.54, 11.549], [5.386, 2.857, 11.245], [5.723, 0.973, 8.443], [9.554, 9.487, 10.537], [3.228, 0.547, 12.852], [6.803, 7.678, 8.515], [1.872, 5.429, 5.689], [10.202, 9.527, 9.147], [5.679, 7.827, 7.346], [3.997, 2.818, 16.072], [5.149, 3.364, 6.416], [10.038, 2.383, 6.022], [9.385, 9.998, 7.866], [8.171, 4.303, 7.844], [5.798, 0.552, 6.861], [4.284, 2.166, 10.304], [9.48, 3.697, 8.592], [8.848, 3.365, 5.482], [5.317, 4.447, 11.028], [4.233, 8.568, 7.151], [9.598, 1.349, 13.048], [9.256, 2.827, 9.907], [7.244, 10.468, 6.481], [8.555, 5.945, 5.712], [9.135, 7.288, 6.431], [2.498, 4.697, 12.938], [4.414, 1.906, 8.74], [8.223, 7.359, 7.79], [0.26, 7.228, 6.609], [1.817, 6.752, 6.644], [8.934, 8.699, 5.63], [1.987, 0.971, 11.864], [1.495, 1.26, 22.785], [5.743, 4.852, 19.056], [4.089, 3.01, 21.7], [0.418, 8.268, 19.057], [9.337, 6.51, 21.676], [6.894, 6.543, 19.25], [2.973, 4.759, 21.404], [4.214, 8.196, 17.692], [8.218, 4.761, 21.392], [3.026, 9.945, 17.973], [5.46, 3.014, 23.173], [7.902, 10.004, 23.21], [6.754, 1.258, 22.796], [9.57, 10.078, 19.543], [4.09, 6.512, 21.697], [8.198, 3.05, 17.606], [9.335, 10.01, 21.676], [2.646, 3.008, 23.221], [9.594, 1.297, 17.56], [1.994, 4.415, 18.059], [4.317, 10.006, 19.613], [6.754, 4.76, 22.793], [10.704, 3.01, 23.152], [1.499, 4.757, 22.787], [4.665, 0.656, 17.47], [1.749, 8.297, 17.362], [2.656, 6.409, 15.772], [5.499, 1.266, 21.214], [5.5, 8.26, 21.213], [7.903, 6.51, 23.208], [2.645, 6.51, 23.213], [6.959, 3.181, 19.216], [8.219, 8.259, 21.389], [10.746, 1.263, 21.195], [9.915, 3.025, 19.5], [9.511, 4.801, 17.545], [10.747, 8.264, 21.197], [6.985, 4.913, 17.28], [9.484, 8.325, 17.698], [6.756, 8.257, 22.792], [8.322, 6.569, 17.709], [7.902, 3.011, 23.21], [1.498, 8.261, 22.784], [4.324, 6.442, 19.558], [4.088, 10.013, 21.696], [5.458, 10.013, 23.168], [10.645, 8.573, 14.768], [2.644, 10.01, 23.217], [2.035, 8.389, 15.206], [9.549, 6.509, 19.498], [5.739, 1.22, 19.103], [6.844, 9.924, 19.332], [10.705, 6.511, 23.151], [5.459, 6.512, 23.173], [1.545, 9.94, 19.335], [5.683, 8.237, 19.077], [2.869, 10.176, 15.82], [3.026, 6.44, 17.803], [4.356, 2.967, 19.342], [10.822, 4.865, 19.074], [9.336, 3.011, 21.677], [10.874, 1.19, 19.064], [2.971, 1.262, 21.402], [10.747, 4.758, 21.199], [7.148, 2.891, 15.785], [2.974, 8.264, 21.403], [5.497, 4.765, 21.214], [1.55, 6.57, 19.206], [10.703, 10.016, 23.15], [8.218, 1.259, 21.398], [7.931, 10.151, 15.809], [8.272, 10.064, 17.845], [5.395, 0.471, 14.491], [4.488, 4.959, 17.423], [10.155, 6.296, 13.678], [8.281, 0.459, 12.722], [2.877, 7.724, 13.591], [5.737, 10.119, 12.027], [8.908, 2.857, 12.481], [3.214, 5.976, 13.975], [9.251, 4.969, 12.906], [7.562, 9.335, 11.605], [4.151, 1.016, 15.738], [8.268, 8.291, 13.418], [3.194, 3.051, 17.801], [5.593, 4.18, 15.818], [7.154, 1.281, 17.73], [2.131, 1.525, 18.074], [6.94, 8.249, 17.379], [7.05, 8.447, 15.329], [7.599, 1.219, 14.756], [0.105, 4.521, 11.748]]}, "run_times": ["melt and quench of 2 cells with the learned potential PET-MAD, 64 runs (164 atoms): 2,582 to 6,351 s each on 4 vCPUs (AMD EPYC, Intel Xeon).", "r²SCAN relaxation, 127 runs (164 atoms): 113 to 1,102 s each on 16 vCPUs (AMD EPYC, Intel Xeon).", "HSE06 single point, 4 runs (164 atoms): 692 to 893 s each on 16 vCPUs (AMD EPYC, Intel Xeon)."]}